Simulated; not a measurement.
{"formula": "La2NiAuZn", "space_group": "P2_1/m", "property": "orbital make-up of the electronic states", "method": {"name": "r²SCAN, with Löwdin's projections of the states", "program": "our DFT code", "known_error": "In our tests on 61 crystals, our DFT code and VASP agreed within 0.05 eV on a centre and 1 point on a share nine times in ten, but another choice of orbitals often changes a share by 10 to 60% of itself, and typically moves a centre by 0.1 eV, or by 0.3 for an early metal's d and 0.7 for a metal's p."}, "notes": ["Our DFT code projects the states on free atoms' orbitals, made orthogonal by Löwdin's method, and our own script averages over energy, so counts and shares are approximate.", "A shell's centre is the mean energy of the middle 80% of its filled states, over all its element's atoms, and its marks are the means around their 10% and 90% points. Its count includes its share of the bonds, so a formally empty shell has one too.", "In our tests against measurement (in arXiv:1505.05245 and arXiv:2007.11150), r²SCAN put the d states of Zn and Cd 1.6 to 3.2 eV too high.", "Energies are from the Fermi level, and states are counted down to −12 eV, or −17 for La 5d and Zn 3d. A shell may have gaps between its marks, so its centre is a mean and needn't be a level. Weight in a distant band can pull a mark far out, and the centre too.", "Densities of states are of both spins, and are converged to about 5%, except beside narrow peaks and in dips. Those at the Fermi level are averaged over about 0.1 eV, so beside a steep edge they take in its tail.", "The rest of the states lies in shells that aren't named, such as most elements' outer s, or in no orbital, as between the atoms. Most metals' empty p shells aren't projected on, so their neighbours' counts and shares take in part of that weight.", "The d shell of La is wide enough to take in part of the neighbours' states, so its weight in the filled states and at the Fermi level can be too high.", "The f shell of La is empty in the free atom, so its count is mixed in from other states, and its weight in the filled states and at the Fermi level depends much on the projection.", "These states are calculated without spin–orbit coupling, which would split Au 5d."], "structure": {"cell": {"a": 7.461, "b": 4.501, "c": 7.391, "beta": 112.13}, "sites": [["La", "2e", 0.0407, 0.25, 0.2102], ["La", "2e", 0.6473, 0.25, 0.3717], ["Ni", "2e", 0.0745, 0.25, 0.5905], ["Au", "2e", 0.6553, 0.25, 0.8347], ["Zn", "2e", 0.3229, 0.25, 0.9317]], "relaxed_in": "r²SCAN", "starting_structure": "a calculated one from the Alexandria database"}, "values": {"filled_shells": {"La 5d": {"electrons_per_atom": 2.4, "centre_eV": -2.1, "lower_mark_eV": -5.1, "upper_mark_eV": -0.2}, "La 4f": {"electrons_per_atom": 0.2, "centre_eV": -1.71, "lower_mark_eV": -4.6, "upper_mark_eV": -0.2}, "Ni 3d": {"electrons_per_atom": 8.9, "centre_eV": -1.91, "lower_mark_eV": -2.6, "upper_mark_eV": -1.1}, "Au 5d": {"electrons_per_atom": 9.6, "centre_eV": -4.93, "lower_mark_eV": -5.5, "upper_mark_eV": -4.3}, "Zn 3d": {"electrons_per_atom": 10.0, "centre_eV": -7.34, "lower_mark_eV": -7.4, "upper_mark_eV": -7.1}}, "states_at_the_fermi_level_per_eV_per_atom": 0.87, "mean_states_per_eV_per_atom_in_ranges_from_the_fermi_level": {"−1.5 to 0 eV": 0.72, "−0.3 to 0 eV": 0.69, "0 to 0.3 eV": 0.8, "0 to 1.5 eV": 0.86}, "shares_at_the_fermi_level_percent": {"La 5d": 57, "Ni 3d": 8, "La 4f": 6, "Au 5d": 2, "the rest": 27}, "states_at_the_fermi_level_per_eV_per_atom_of_its_element": {"La 5d": 1.24, "La 4f": 0.14, "Ni 3d": 0.34, "Au 5d": 0.076, "Zn 3d": 0.008}}, "ground_state": {"method": "r²SCAN", "program": "our DFT code", "energy_above_hull_meV_per_atom": 25, "magnetic_order": "none"}, "notes_on_the_results": {"notes": ["Within 1.5 eV of the Fermi level the density of states, per eV and atom and averaged over about 0.1 eV, is highest (1.27) at +0.90 eV. Within 1.5 eV of the Fermi level it is lowest (0.56) at −0.25 eV."]}, "run_times": {"this_property": ["Our DFT code, r²SCAN single point with density of states (10 atoms, 200 k-points, 1,500-point k-mesh for the density of states): 56 s on 16 vCPUs (AMD EPYC)."]}}